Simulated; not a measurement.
{"formula": "ScTaS4", "space_group": "P2/m", "property": "one free layer's structure and bands, and the energy to peel it off the crystal", "method": {"name": "r²SCAN+rVV10, with HSE06 for the gap that is marked so", "program": "dft", "known_error": "In our tests its exfoliation energies lay within the wide scatter of measurements for three crystals and 35% under the one measurement for a fourth, the gaps of 11 monolayers were on average a fifth narrower than tunnelling spectra give on a substrate (which itself narrows them), and the ionisation energies of three dichalcogenides were within 0.15 eV of the usual values on a substrate, so that with the narrow gaps their affinities came out 0.4 to 0.6 eV too large, while wide-gap BN's ionisation energy was 1.5 eV too small. Those tests were all without HSE06."}, "notes": ["The layer's other figures leave out spin–orbit coupling.", "The shortest contact between the crystal's layers is S–S.", "The layer was relaxed with about 14 Å of vacuum between its images, keeping its symmetry, and wasn't tested for distortions or unstable vibrations. Its cell is converged to about 0.3% by its stress, with any steps made between relaxations in fixed cells.", "The space group and the ground state are the bulk crystal's, as are the sizes of the errors in the later notes, though their warnings about the method hold for the layer too."], "caution": "Some of these results are doubtful; see the notes after them.", "values": {"exfoliation_energy_meV_per_Å2": 19.8, "exfoliation_energy_meV_per_atom": 72, "layer_band_gap_eV": 0.42, "layer_gap_is_direct": true, "layer_valence_top_at": "Γ", "layer_conduction_bottom_at": "Γ", "layer_band_gap_hse06_eV": 0.84, "layer_band_gap_with_spin_orbit_eV": 0.41, "layer_ionisation_energy_eV": 6.39, "layer_electron_affinity_eV": 5.97, "layer_magnetic_order": "none", "layer_thickness_between_outermost_nuclei_Å": 2.86, "layer_strain_when_freed_percent": {"least": 0.0, "greatest": 0.2}, "layer_spacing_in_the_crystal_Å": 5.78, "shortest_contact_between_layers_Å": 3.49}, "structure": {"free_layer": {"layer_group_in_its_standard_setting": "p2/m11", "cell": {"a": 3.545, "b": 6.215, "gamma": 90.0}, "columns": ["element", "x", "y", "height_Å"], "atoms": [["Sc", 0.0, 0.0, 0.0], ["Ta", 0.5, 0.5, 0.0], ["S", 0.0, 0.6546, -1.43], ["S", 0.5, 0.1839, -1.413], ["S", 0.5, 0.8161, 1.413], ["S", 0.0, 0.3454, 1.43]], "relaxed_in": "r²SCAN+rVV10"}, "bulk_crystal": {"cell": {"a": 6.214, "b": 3.538, "c": 5.781, "beta": 90.02}, "sites": [["Sc", "1a", 0, 0, 0], ["Ta", "1e", 0.5, 0.5, 0], ["S", "2m", 0.3451, 0, 0.2476], ["S", "2n", 0.1837, 0.5, 0.755]], "relaxed_in": "r²SCAN+rVV10", "starting_structure": "a calculated one from the Alexandria database"}}, "ground_state": {"method": "r²SCAN+rVV10", "program": "dft", "energy_above_hull_meV_per_atom": 18, "magnetic_order": "none"}, "notes_on_the_results": {"notes": ["Where the edges lie is less sure than the gap, since other valleys may come close.", "In HSE06, by the DFT code, at the same positions and without spin–orbit coupling, the layer's gap is 0.84 eV, direct or nearly so. The crystal's gap in HSE06 is 0.73 eV.", "In the DFT code's r²SCAN+rVV10, the layer's gap is 0.41 eV with spin–orbit coupling and 0.42 eV without.", "The remaining notes are on the crystal's structure and ground state.", "In r²SCAN+rVV10, a gap as narrow as this crystal's is often half the real one, or less."]}, "run_times": {"this_property": ["r²SCAN+rVV10 single point, 11 runs (6 atoms): from 8 s (30 k-points) to 15 s (315 k-points) on 4 vCPUs (AMD EPYC), summing to 2.0 min.", "r²SCAN+rVV10 single point (6 atoms, 315 k-points): 10 s on 16 vCPUs (AMD EPYC).", "r²SCAN+rVV10 relaxation in a fixed cell, 4 runs (6 atoms, 45 k-points, cell with vacuum, 4 steps): 6 to 7 s each on 16 vCPUs (AMD EPYC), summing to 25 s.", "r²SCAN+rVV10 single point with band energies, 2 runs (6 atoms, 45 k-points, bands at 126 k-points, cell with vacuum): 12 to 14 s each on 16 vCPUs (AMD EPYC).", "r²SCAN+rVV10 single point with band energies, 2 runs (6 atoms, 45 k-points, bands at 10 k-points, cell with vacuum): 8 s each on 4 vCPUs (AMD EPYC).", "HSE06 single point with band energies (6 atoms, 70 k-points, bands at 2 k-points): 21 s on 32 vCPUs (AMD EPYC).", "HSE06 single point with band energies (6 atoms, 128 k-points, bands at 6 k-points): 15 s on 16 vCPUs (AMD EPYC).", "HSE06 single point (6 atoms, 70 k-points): 95 s on 32 vCPUs (AMD EPYC).", "HSE06 single point (6 atoms, 128 k-points): 41 s on 16 vCPUs (AMD EPYC).", "r²SCAN+rVV10+SOC single point with band energies (6 atoms, 30 k-points, bands at 12 k-points): 10 s on 16 vCPUs (AMD EPYC).", "Together these used 1.7 vCPU-hours."]}}